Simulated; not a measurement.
{"formula": "NaGaS2", "space_group": "I-42d", "property": "Bader charges", "method": {"name": "r²SCAN, with Bader's analysis of the density", "program": "our DFT code", "known_error": "In our tests on over 100 crystals, our DFT code's and VASP's mean charges of an element differed by 0.01 e in the median, and by about 0.3 e at most, in perchlorates, where our DFT code's match a calculation with all the electrons."}, "notes": ["A Bader charge is not an oxidation state: in a salt it's usually smaller, and in an alloy it also counts how the atoms share the space.", "Our own script averages the atoms' charges, and gives any maximum of the density on a bond between two like atoms of a non-metal or metalloid to those atoms.", "The remaining notes are on the crystal's structure and ground state.", "The gap in r²SCAN is typically 20 to 30% too narrow, by our tests."], "structure": {"cell": {"a": 6.329, "c": 9.085}, "sites": [["Na", "4a", 0, 0, 0], ["Ga", "4b", 0, 0, 0.5], ["S", "8d", 0.3129, 0.25, 0.125]], "relaxed_in": "r²SCAN", "starting_structure": "a calculated one, made by putting other elements into a structure from the Materials Project or the Crystallography Open Database and relaxing it with the learned potential PET-OMat"}, "values": {"mean_charges_e": {"Na": 0.87, "Ga": 1.34, "S": -1.1}, "mean_basin_volumes_Å3": {"Na": 10.3, "Ga": 12.6, "S": 34.1}}, "ground_state": {"method": "r²SCAN", "program": "our DFT code", "energy_above_hull_meV_per_atom": 0, "magnetic_order": "none"}, "run_times": {"this_property": ["Our DFT code, r²SCAN single point with Bader charges (8 atoms, 200 k-points): 19 s on 4 vCPUs (Intel Xeon)."]}}